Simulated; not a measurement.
{"molecule": "Ti(OMe)3(OSiMe3)", "what": "The cross section and rate for the ionisation of trimethoxo(trimethylsiloxo)titanium by electrons, with its polarisability, in the gas", "formula": "C6H18O4SiTi", "ligands": {"OMe": "methoxo", "OSiMe3": "trimethylsiloxo"}, "about": "Each species is calculated as one molecule in vacuum, in its lowest form found. Molecules are chosen to fill series, and some have never been made.", "series": ["The ions of M(OMe)3(OSiMe3), in the gas", "The ions of Ti(OMe)3X, in the gas"], "method": {"structure": "The lowest form found of the neutral, a singlet, from starts that the learned potential OrbMol-v2 proposed. It was relaxed in ωB97X-D3(BJ), in PySCF.", "cross_section": "The binary-encounter-Bethe (BEB) model of Kim and Rudd (Phys. Rev. A 50, 3954), a formula with no fitted constant, on the binding and kinetic energies of Hartree–Fock orbitals from PySCF 2.15.1. Those are in def2-TZVP. The level with the largest share (89%) of the orbital that ωB97X-D3(BJ)'s ion lacks is moved to ωB97M-V's vertical ionisation energy, as is any that lies above that, and the others keep Hartree–Fock's energies, which are often too deep. The rates depend strongly on those levels, so they're rougher than the peak. It's the total over all the ions that a collision gives, but leaves out excitation followed by autoionisation. Orbitals of like energies are listed together. Atoms beyond Ne have that basis uncontracted, and SBKJC core potentials, after Huo and Kim (Chem. Phys. Lett. 319, 576). Ionisation from those cores is left out.", "on_G₀W₀'s_levels": "The same sum, on ωB97X-D3(BJ)'s orbitals in that basis, with their binding energies from PySCF's G₀W₀ (density-fitted, by analytic continuation), and with no level moved. Each estimates a band of the photoelectron spectrum, without spin–orbit coupling, though beyond about 20 eV a real band often breaks up into satellites. Levels that DFT puts deeper than 40 eV only keep DFT's energies, and are marked so. A level's make-up is Löwdin's, in the free atoms' orbitals.", "dipole_and_polarisability": "ωB97M-V without its VV10 term, in PySCF, with all electrons in x2c-TZVPPall and diffuse functions. The polarisability is the electronic part alone, from the dipole in small static fields."}, "checks_against_measurements": ["On 1 measured peak cross section of a transition metal's compound, BEB on Hartree–Fock's levels is off by 0.30 Å² (2.0%), but that is too few to judge. BEB on G₀W₀'s levels is off by 9.7%.", "The rates, and the cross sections away from the peak, aren't checked.", "On 23 measured first photoelectron bands of transition metals' compounds (mostly closed shells), G₀W₀ is off by a mean of 0.25 eV (2.6%) and at most 0.7 eV, which passes the limit of 5% that was set beforehand. Their deeper levels aren't checked.", "On 16 measured polarisabilities (of hydrides, halides, three metallocenes and OsO4), ωB97M-V is off by a mean of 0.31 Å³ (3.6%), which passes the limit of 6% that was set beforehand, as do its trends. It had no case like this one, so this counts as unchecked."], "vertical_ionisation_energy_eV": {"ωB97M-V": 9.66, "PBE0-D3(BJ)": 9.09, "r²SCAN-D4": 8.66, "B2GP-PLYP-D3(BJ)": 9.55}, "Hartree–Fock_orbitals_[binding_eV,kinetic_eV,electrons]": [[11.2, 36.6, 4, "moved to the ionisation energy"], [12.1, 52.2, 6], [12.4, 49.1, 2], [12.6, 50.3, 4], [13.8, 41.9, 4], [14.1, 28.5, 2], [14.2, 33.6, 2], [14.7, 29.1, 4], [15.3, 28.4, 6], [16.5, 41.2, 6], [17.0, 40.0, 6], [17.1, 44.1, 6], [18.1, 43.7, 2], [24.7, 43.9, 6], [24.9, 33.0, 4], [25.9, 29.8, 2], [34.6, 74.6, 2], [35.8, 72.2, 6], [52.9, 65.9, 6], [83.2, 37.7, 2], [305.7, 436.0, 12], [558.9, 794.4, 8]], "BEB_cross_section_Å²": {"10 eV": 0.0867, "12 eV": 0.631, "15 eV": 2.62, "20 eV": 8.47, "30 eV": 17.8, "50 eV": 26.1, "70 eV": 28.4, "100 eV": 28.3, "200 eV": 23.2, "500 eV": 13.9, "1000 eV": 8.52}, "its_peak": {"eV": 82, "Å²": 28.7}, "BEB_rate_coefficient_for_Maxwellian_electrons_m³_per_s": {"kT = 2 eV": {"value": 4.6e-16, "with_the_methods'_highest_and_lowest_ionisation_energies": [4.6e-16, 7.1e-16]}, "kT = 3 eV": {"value": 4.1e-15, "with_the_methods'_highest_and_lowest_ionisation_energies": [4.1e-15, 5.3e-15]}, "kT = 5 eV": {"value": 3e-14, "with_the_methods'_highest_and_lowest_ionisation_energies": [3e-14, 3.4e-14]}, "kT = 10 eV": {"value": 1.7e-13, "with_the_methods'_highest_and_lowest_ionisation_energies": [1.7e-13, 1.9e-13]}}, "on_G₀W₀'s_levels": {"G₀W₀_levels_[binding_eV,kinetic_eV,electrons,make-up]": [[10.0, 47.7, 4, "45% O 2p, 38% C 2p"], [10.5, 58.6, 2, "74% O 2p"], [10.7, 48.7, 4, "48% O 2p, 26% C 2p"], [10.9, 51.9, 2, "63% O 2p"], [11.2, 53.8, 4, "54% O 2p"], [12.2, 46.6, 4, "50% O 2p, 22% C 2p"], [12.8, 42.5, 2, "40% C 2p, 30% O 2p"], [13.4, 27.3, 2, "58% C 2p, 40% H 1s"], [13.7, 28.4, 4, "55% C 2p, 34% H 1s"], [14.2, 26.4, 6, "54% C 2p, 29% H 1s"], [15.1, 40.0, 6, "42% C 2p, 32% O 2p"], [15.4, 39.6, 6, "40% C 2p, 32% O 2p"], [15.5, 42.4, 2, "38% C 2p, 35% O 2p"], [15.5, 46.0, 4, "42% O 2p, 32% C 2p"], [15.9, 40.4, 2, "40% O 2p, 26% C 2p"], [21.9, 33.8, 4, "52% C 2s, 37% H 1s"], [21.9, 46.2, 6, "36% C 2s, 32% H 1s"], [22.7, 30.7, 2, "49% C 2s, 33% H 1s"], [28.6, 74.8, 2, "76% O 2s"], [30.1, 72.1, 6, "65% O 2s"], [45.1, 64.7, 6, "96% Ti 3p", "DFT's"], [70.2, 37.0, 2, "96% Ti 3s", "DFT's"], [279.7, 435.5, 12, "99% C 1s", "DFT's"], [522.5, 793.8, 8, "100% O 1s", "DFT's"]], "BEB_cross_section_Å²": {"10 eV": 0.0025, "12 eV": 0.978, "15 eV": 3.97, "20 eV": 11.3, "30 eV": 21.8, "50 eV": 30.8, "70 eV": 33.0, "100 eV": 32.5, "200 eV": 26.3, "500 eV": 15.7, "1000 eV": 9.56}, "its_peak": {"eV": 78, "Å²": 33.1}, "BEB_rate_coefficient_for_Maxwellian_electrons_m³_per_s": {"kT = 2 eV": 6.3e-16, "kT = 3 eV": 5.7e-15, "kT = 5 eV": 4e-14, "kT = 10 eV": 2.2e-13}, "agreement": "Its first level, at 9.97 eV, is 3% above ωB97M-V's vertical ionisation energy. Its peak is 16% above that on Hartree–Fock's levels, and its rate at kT = 3 eV is 38% above theirs."}, "in_ωB97M-V": {"dipole_moment_D": 1.64, "mean_polarisability_Å³": 23.2}, "atoms_in_ωB97X-D3(BJ)_Å": "Ti 0.000 0.000 0.000; C 0.075 -0.552 -2.953; O -0.097 0.199 -1.777; H 0.298 -1.609 -2.721; H 0.908 -0.139 -3.548; H -0.843 -0.512 -3.564; C -0.170 -2.755 1.200; O 0.318 -1.719 0.386; H -1.130 -2.473 1.668; H 0.556 -2.986 1.998; H -0.327 -3.666 0.597; C -2.764 1.117 0.359; O -1.575 0.458 0.717; H -3.635 0.521 0.680; H -2.815 2.103 0.852; H -2.821 1.266 -0.733; C 2.012 1.458 3.426; Si 1.583 2.251 1.790; C 0.046 3.299 1.978; C 3.007 3.291 1.178; O 1.290 1.063 0.686; H 1.180 0.832 3.787; H 2.222 2.219 4.196; H 2.902 0.816 3.330; H -0.792 2.693 2.358; H 0.216 4.129 2.684; H -0.257 3.733 1.011; H 2.765 3.753 0.207; H 3.244 4.098 1.890; H 3.911 2.676 1.044", "run_times": ["ωB97X-D3(BJ) relaxations of a neutral species, with its vibrations, and its single points in four functionals and with spin–orbit coupling, and its ions at that structure, its Hartree–Fock orbitals and its dipole in small fields, in PySCF (30 atoms): 2,683 s on 16 vCPUs (AMD EPYC).", "ωB97X-D3(BJ) single points of a neutral and its cation, with the neutral's Hartree–Fock orbitals and G0W0 levels, in PySCF (30 atoms): 589 s on 16 vCPUs (AMD EPYC)."]}